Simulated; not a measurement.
{"material": "amorphous La₂O₃", "defect": "Ag in place of La", "method": "These results are calculated by density functional theory, in the hybrid HSE06 unless a key names another functional. The film is modelled by 6 periodic cells, with no surface, which were chosen from 9 for a low energy and a wide gap. First the learned potential PET-MAD-S 1.6 quenched them from the melt at about 400 K/ps, with springs to keep hot anions from pairing. r²SCAN then aged each by keeping whichever of over 100 local disturbances lowered it, and r²SCAN+rVV10 relaxed it to zero stress. Plain r²SCAN then relaxed its atoms once more. Each site is a random La atom of a cell. The film only relaxes about the defect, and isn't melted or annealed with it, so an impurity that was there during growth may be bonded otherwise. Our plane-wave PAW DFT code relaxed each charge at fixed volume and spin, first in r²SCAN (500 eV) from distorted starts and from the neighbouring charges' structures, and then in HSE06 (450 eV) from the best of those, at Γ. Spin–orbit coupling and zero-point motion are left out. Charged cells have Kumagai and Oba's correction, and vertical levels that of Gake et al., both in our own code, with the film's dielectric constants from perturbation theory in r²SCAN, at Γ in one to three of its cells.", "known_error": "In our tests, mostly on vacancies, H and main-group guests in oxides and nitrides, a site's thermodynamic level in HSE06 moved by 0.05 eV in VASP at the same structures (root mean square), by 0.2 in a cell four times as large, and by 0.2 with 60% more starts, which moved a mean of six sites by 0.1. Most hardly moved, and a few by 1 eV or more. Those starts moved HSE06's vertical levels by 0.4 eV, and formation energies in both HSE06 and r²SCAN by 0.2, apart from two sites in Si₃N₄. Where we compared them, HSE06's gaps of such cells lay from about 1.5 eV under measured ones (SiO₂ and AlN) to about 1 over (Nb₂O₅), so whether a level near an edge is in a real film's gap isn't settled.", "check_against_measurements": "In HSE06, eleven vertical levels in amorphous oxides were 0.9 eV from measured absorption, photoemission and detrapping energies (root mean square), which misses our bar of 0.6, though an absorption also has the attraction that these leave out. The error in a change was 1.2 eV, against 2.1 for predicting none. HSE06's thermodynamic levels in two silicate glasses failed against redox potentials in melts: under 80% of pairs were in order, and changes were worse than predicting none. A melt compensates each charge and these cells don't, and the errors follow the defect's charge, by about 1 eV for each unit.", "definitions": "A level is the Fermi level at which two relaxed charges are equal in energy, whatever barrier lies between them. A vertical level keeps the atoms of its first charge, and has no attraction between electron and hole. Each method's edges are its own highest filled and lowest empty levels of the same cell with nothing added. They can be tail states, and they and the film's own traps can lie on the miscoordinated atoms that a fast quench leaves. U is the level at which a charge gains an electron less that at which it loses one. It is given only at sites where every carrier is on or beside the defect, and the spin on the Ag changes in both steps with no bond between anions made or broken, so its mean needn't be the difference of the mean levels. A carrier counts as spread if under about half of it lies in a sphere of 15 atoms' volume. So small a cell can't hold a shallow, hydrogen-like state. A state with no unpaired electron is spin-restricted. Each method has its own state of each charge, which is the lowest that it found, except that one with a spread carrier has to be 0.7 eV lower to count, and one with a carrier trapped elsewhere 0.5 eV. Charges that weren't tried can be lower, as the film itself can trap further carriers. A bond is any contact within 0.45 Å of the covalent radii's sum that no third atom bridges at over 80°. Formation energies have the Fermi level at the method's own valence edge, and exchange atoms with fcc Ag and double hcp La. They leave out what the glass itself gained, where undoing the defect shows a gain. If the Ag held all the change, its formal valence would be the charge plus 3. An atom's spin or share is that in its Voronoi cell.", "charges_tried": ["+1", "0", "−1", "−2"], "site": "2 of 6", "place_angstrom": [11.72, 5.11, 2.46], "bonds_of_the_La_that_was_there_in_r2scan": "O at 2.37, O at 2.42, O at 2.48, O at 2.54, O at 2.68, O at 2.69, O at 3.04 Å", "the_host_cells_atoms_by_number_of_bonds_in_r2scan": {"La": {"5": 3, "6": 22, "7": 17}, "O": {"3": 2, "4": 45, "5": 16}}, "structure_before_relaxing_made_from_the_r2scan_host": {"lattice_angstrom": [[12.335, 0.01, 0.877], [-0.002, 11.913, -0.196], [0.878, -0.191, 12.396]], "positions_angstrom": {"La1": [-0.55, 11.29, 6.89], "La2": [0.9, 1.71, 1.1], "La3": [11.91, 8.24, 10.0], "La4": [2.47, 1.95, 6.88], "La5": [9.35, 4.81, 5.57], "La6": [5.28, 7.83, 4.28], "La7": [2.35, 6.82, 10.93], "La8": [1.89, 8.21, 2.51], "La9": [5.73, 7.85, 12.79], "La10": [8.53, 6.84, 8.87], "La11": [2.26, 8.27, 6.53], "La12": [7.99, 1.18, 5.45], "La13": [11.58, 1.24, 11.37], "La14": [8.39, 9.95, 6.96], "La15": [6.01, 4.24, 5.28], "La16": [12.45, 4.73, 8.74], "La17": [10.78, 10.87, 4.15], "La18": [6.68, 4.96, 1.93], "La19": [8.9, 7.6, 3.57], "La20": [12.09, 2.6, 5.4], "La21": [7.6, 1.67, 12.26], "La22": [9.28, 2.29, 2.24], "La23": [8.81, 10.61, 10.52], "La24": [4.78, 1.64, 3.23], "La25": [5.71, 0.94, 9.25], "La26": [4.99, 11.0, 5.89], "La27": [4.18, 5.23, 8.03], "La28": [11.47, 10.15, 0.89], "La29": [1.86, 11.37, 3.78], "La30": [7.36, 10.86, 2.18], "La31": [6.46, 4.61, 10.71], "La32": [4.02, 11.33, 0.02], "La33": [5.31, 8.68, 8.92], "La34": [8.42, 8.11, 0.33], "La35": [2.36, 10.85, 9.66], "La36": [3.16, 4.82, 1.18], "La37": [2.68, 2.66, 10.33], "La38": [10.42, 4.86, 11.69], "La39": [9.26, 2.66, 8.71], "La40": [11.43, 7.8, 6.16], "La41": [2.6, 4.99, 4.57], "O42": [13.7, 0.99, 9.83], "O43": [10.68, 9.62, 11.58], "O44": [9.04, 0.3, 3.48], "O45": [5.75, 0.48, 1.49], "O46": [4.12, 3.51, 6.28], "O47": [9.9, 0.02, 6.37], "O48": [3.83, 12.54, 10.68], "O49": [4.22, 10.81, 8.15], "O50": [10.41, 9.34, 8.23], "O51": [6.82, 8.51, 2.63], "O52": [7.16, 2.91, 3.63], "O53": [9.44, 6.22, 1.58], "O54": [1.07, 9.84, 7.94], "O55": [4.53, 5.93, 11.65], "O56": [6.68, -0.18, 10.95], "O57": [13.6, 3.72, 6.82], "O58": [6.92, 11.98, 7.09], "O59": [12.28, 0.83, 3.84], "O60": [8.77, 4.7, 9.81], "O61": [4.46, 9.42, 14.0], "O62": [2.85, 0.79, 2.04], "O63": [1.49, 7.08, 4.57], "O64": [8.97, 3.46, 13.06], "O65": [13.6, 8.9, 11.7], "O66": [9.36, 6.72, 6.78], "O67": [0.82, 0.82, 5.74], "O68": [2.44, 3.52, 12.39], "O69": [7.61, 9.08, 9.07], "O70": [3.99, 6.8, 2.36], "O71": [4.2, 6.32, 5.82], "O72": [7.81, 3.28, 6.62], "O73": [9.55, 9.46, 2.18], "O74": [2.21, 4.11, 8.59], "O75": [9.97, 7.04, 10.69], "O76": [10.15, 0.45, 9.63], "O77": [0.04, 12.14, -0.8], "O78": [4.74, 3.26, 9.47], "O79": [6.17, 6.3, 8.95], "O80": [8.75, 0.69, 0.34], "O81": [6.63, 6.41, 0.06], "O82": [4.5, 4.07, 3.35], "O83": [7.11, 6.02, 4.21], "O84": [11.06, 3.02, 0.91], "O85": [7.36, 2.37, 10.06], "O86": [0.24, 6.95, 7.19], "O87": [5.2, 3.7, 0.49], "O88": [6.73, 9.67, 0.01], "O89": [1.15, 6.62, 0.94], "O90": [3.41, 9.48, 4.81], "O91": [10.41, 3.51, 3.92], "O92": [3.61, 9.33, -1.38], "O93": [6.29, -0.03, 4.3], "O94": [11.18, 3.22, 10.17], "O95": [3.25, 7.37, 8.6], "O96": [12.62, 5.98, 11.01], "O97": [12.51, -1.95, 6.03], "O98": [9.59, 9.13, 5.15], "O99": [1.11, 3.88, 2.87], "O100": [6.24, 9.04, 6.2], "O101": [10.73, 3.74, 7.1], "O102": [12.7, 9.93, 2.89], "O103": [10.87, 6.38, 4.28], "O104": [3.54, 0.73, 5.07], "Ag105": [11.72, 5.11, 2.46]}}, "gap_in_hse06_ev": 4.82, "gap_in_r2scan_ev": 3.8, "levels": [{"charges": "+1/0", "above_valence_edge_in_hse06_ev": 1.31, "below_conduction_edge_in_hse06_ev": 3.51, "above_valence_edge_in_r2scan_ev": 0.4}, {"charges": "0/−1", "above_valence_edge_in_hse06_ev": 1.32, "below_conduction_edge_in_hse06_ev": 3.5, "above_valence_edge_in_r2scan_ev": 0.87, "notes_on_hse06": ["Here neither charge is the lowest anywhere in the gap."]}, {"charges": "−1/−2", "above_valence_edge_in_hse06_ev": 1.21, "below_conduction_edge_in_hse06_ev": 3.62, "above_valence_edge_in_r2scan_ev": 0.66}, {"charges": "0/−2", "above_valence_edge_in_hse06_ev": 1.26, "below_conduction_edge_in_hse06_ev": 3.56, "above_valence_edge_in_r2scan_ev": 0.77}, {"charges": "+1/−2", "above_valence_edge_in_hse06_ev": 1.28, "below_conduction_edge_in_hse06_ev": 3.54, "above_valence_edge_in_r2scan_ev": 0.64}], "vertical_levels": [{"from_charge": "+1", "to_charge": "0", "above_valence_edge_in_hse06_ev": 2.6, "below_conduction_edge_in_hse06_ev": 2.23}, {"from_charge": "0", "to_charge": "−1", "above_valence_edge_in_hse06_ev": 3.0, "below_conduction_edge_in_hse06_ev": 1.83}, {"from_charge": "−1", "to_charge": "0", "above_valence_edge_in_hse06_ev": -0.23, "below_conduction_edge_in_hse06_ev": 5.05, "notes_on_hse06": ["Here it lies within the valence band."]}, {"from_charge": "−1", "to_charge": "−2", "above_valence_edge_in_hse06_ev": 2.33, "below_conduction_edge_in_hse06_ev": 2.49}, {"from_charge": "−2", "to_charge": "−1", "above_valence_edge_in_hse06_ev": 0.11, "below_conduction_edge_in_hse06_ev": 4.71}], "u_by_charge_in_hse06_ev": {"−1": -0.11}, "gained_by_the_glass_itself_in_hse06_ev": 0.93, "gained_by_the_glass_itself_in_r2scan_ev": 0.87, "states_in_hse06": [{"charge": "+1", "unpaired_electrons": 1, "carriers": "on or beside the defect", "lowest_of_the_charges_tried_at_fermi_levels": "below 1.28 eV", "formation_energy_in_r2scan_ev": 8.97, "correction_included_in_hse06_ev": 0.0, "bonds_of_the_added_Ag": "O at 2.09, O at 2.10, O at 2.26, O at 2.27 Å", "new_bonds_between_anions": ["O68–O84 at 1.44 Å"], "atoms_with_most_spin": [{"atom": "Ag105", "spin": 0.41}, {"atom": "O103", "spin": 0.2, "from_the_added_atom_angstrom": 2.3, "bonds": "Ag at 2.27, La at 2.47, La at 2.58, La at 2.59, La at 2.60 Å"}, {"atom": "O89", "spin": 0.14, "from_the_added_atom_angstrom": 2.1, "bonds": "Ag at 2.09, La at 2.29, La at 2.34 Å"}, {"atom": "O68", "spin": 0.11, "from_the_added_atom_angstrom": 2.3, "bonds": "O at 1.44, Ag at 2.26, La at 2.54, La at 2.56, La at 2.93 Å"}], "other_minima": [{"uncorrected_energy_over_this_in_hse06_ev": 0.48, "unpaired_electrons": 1, "carriers": "some trapped elsewhere in the film"}, {"uncorrected_energy_over_this_in_hse06_ev": 1.13, "unpaired_electrons": 3, "carriers": "some trapped elsewhere in the film"}, {"uncorrected_energy_over_this_in_hse06_ev": 1.2, "unpaired_electrons": 1, "carriers": "some trapped elsewhere in the film"}, {"uncorrected_energy_over_this_in_hse06_ev": 1.89, "unpaired_electrons": 3, "carriers": "some away from the defect"}, {"uncorrected_energy_over_this_in_hse06_ev": 2.03, "unpaired_electrons": 3, "carriers": "some trapped elsewhere in the film"}], "unpaired_electrons_tried_in_either_method": [1, 3], "starts": {"HSE06": 6, "r²SCAN": 42}, "largest_force_ev_per_angstrom": 0.052, "relaxed_positions_of_atoms_that_moved_over_0.15_angstrom": {"La2": [1.21, 1.31, 1.09], "La3": [11.59, 8.34, 9.99], "La4": [2.66, 1.97, 6.97], "La5": [9.58, 4.7, 5.24], "La6": [4.19, 8.05, 3.97], "La7": [1.94, 6.85, 10.92], "La8": [0.93, 7.88, 2.64], "La9": [4.92, 7.56, 12.86], "La10": [8.26, 6.77, 8.88], "La11": [2.0, 8.39, 6.79], "La12": [8.17, 1.27, 5.65], "La13": [11.74, 1.34, 11.12], "La14": [7.33, 7.9, 5.6], "La15": [6.28, 4.41, 5.25], "La16": [12.47, 4.75, 8.54], "La18": [6.99, 4.98, 1.84], "La19": [9.66, 7.59, 2.79], "La20": [12.2, 2.3, 5.5], "La21": [7.96, 1.46, 12.31], "La22": [9.6, 2.24, 2.33], "La23": [8.58, 10.58, 9.36], "La25": [5.7, 0.94, 9.44], "La26": [5.32, 10.95, 6.15], "La28": [10.6, 10.47, 0.58], "La29": [2.11, 11.19, 3.99], "La30": [7.09, 10.76, 2.71], "La31": [6.36, 4.4, 10.73], "La32": [4.28, 11.24, 0.17], "La33": [5.22, 8.71, 9.18], "La34": [7.55, 8.35, -0.16], "La35": [2.28, 10.88, 9.95], "La36": [3.4, 4.38, 1.18], "La37": [2.71, 2.97, 10.45], "La38": [10.39, 5.04, 11.54], "La40": [10.93, 7.93, 6.34], "La41": [2.86, 4.79, 4.5], "O42": [13.95, 1.2, 10.03], "O43": [10.05, 9.79, 11.14], "O45": [5.95, 0.5, 1.66], "O46": [4.23, 3.69, 6.15], "O47": [10.44, 0.64, 6.15], "O48": [3.68, 12.7, 11.32], "O49": [4.31, 10.92, 8.49], "O50": [10.22, 9.38, 8.11], "O51": [6.08, 9.43, 4.35], "O52": [8.08, 3.19, 3.85], "O53": [8.68, 6.49, 1.02], "O54": [0.89, 10.02, 8.1], "O55": [3.89, 5.15, 11.43], "O56": [6.78, -0.32, 11.08], "O57": [13.72, 3.62, 6.74], "O58": [7.1, 12.28, 7.45], "O59": [12.51, 0.45, 3.82], "O60": [8.61, 4.71, 9.86], "O61": [3.63, 9.03, 14.89], "O62": [3.09, 0.36, 2.2], "O63": [2.11, 7.05, 4.79], "O64": [9.33, 3.37, 13.13], "O65": [13.09, 8.94, 11.7], "O66": [9.05, 6.58, 6.68], "O67": [1.01, 0.71, 5.92], "O68": [1.58, 3.48, 12.67], "O69": [7.39, 8.65, 10.12], "O70": [3.38, 6.36, 2.3], "O71": [5.16, 6.44, 5.67], "O72": [7.97, 3.43, 6.66], "O73": [8.68, 9.4, 1.64], "O75": [9.76, 7.03, 10.59], "O76": [10.27, 0.53, 9.43], "O77": [-0.04, 11.97, -0.8], "O78": [4.74, 3.14, 9.34], "O79": [6.01, 6.19, 9.07], "O80": [9.39, 0.83, 0.41], "O81": [5.84, 6.37, 0.16], "O82": [5.04, 4.09, 3.32], "O83": [7.81, 6.12, 3.95], "O84": [12.01, 2.88, 0.56], "O85": [7.47, 2.28, 10.22], "O86": [-0.02, 7.05, 7.12], "O87": [5.44, 3.43, 0.46], "O88": [5.58, 9.34, 1.05], "O89": [0.64, 6.57, 0.78], "O90": [3.38, 9.67, 5.44], "O91": [11.09, 3.47, 3.71], "O92": [3.19, 9.33, -1.11], "O93": [6.34, 0.4, 4.61], "O94": [11.18, 3.34, 10.02], "O96": [12.45, 6.05, 10.82], "O97": [12.41, -2.15, 5.93], "O98": [9.32, 8.93, 4.76], "O99": [2.23, 3.22, 2.82], "O100": [6.58, 9.17, 7.36], "O101": [10.86, 3.75, 6.97], "O102": [11.46, 9.23, 2.63], "O103": [11.26, 6.43, 4.27], "O104": [3.69, 0.68, 5.26], "Ag105": [12.11, 5.01, 2.72]}}, {"charge": "0", "unpaired_electrons": 0, "carriers": "on or beside the defect", "formation_energy_in_r2scan_ev": 9.36, "bonds_of_the_added_Ag": "O at 1.95, O at 1.99, O at 2.03, O at 2.03 Å", "other_minima": [{"uncorrected_energy_over_this_in_hse06_ev": 0.39, "unpaired_electrons": 0}, {"uncorrected_energy_over_this_in_hse06_ev": 0.58, "unpaired_electrons": 2, "carriers": "some trapped elsewhere in the film"}], "unpaired_electrons_tried_in_either_method": [0, 2], "starts": {"HSE06": 3, "r²SCAN": 48}, "largest_force_ev_per_angstrom": 0.048, "relaxed_positions_of_atoms_that_moved_over_0.15_angstrom": {"La1": [-0.55, 11.49, 6.7], "La2": [1.35, 1.09, 0.96], "La3": [11.58, 8.59, 9.86], "La4": [2.8, 1.8, 6.86], "La5": [9.73, 4.71, 5.13], "La6": [4.28, 8.02, 3.87], "La7": [2.12, 6.91, 10.71], "La8": [0.89, 7.67, 2.56], "La9": [4.97, 7.45, 12.71], "La10": [8.4, 6.74, 8.89], "La11": [2.01, 8.43, 6.64], "La12": [8.34, 1.29, 5.55], "La13": [11.65, 1.44, 11.08], "La14": [7.41, 7.9, 5.54], "La15": [6.4, 4.4, 5.36], "La16": [12.4, 4.73, 8.41], "La18": [6.72, 5.17, 1.86], "La19": [9.75, 7.54, 2.67], "La20": [12.46, 2.41, 5.29], "La21": [7.91, 1.52, 12.27], "La22": [9.58, 2.38, 2.25], "La23": [8.47, 10.68, 9.04], "La25": [5.62, 0.97, 9.43], "La26": [5.43, 10.93, 6.07], "La27": [4.14, 5.35, 8.11], "La28": [10.63, 10.52, 0.52], "La29": [2.16, 11.1, 3.89], "La30": [7.21, 10.75, 2.64], "La31": [6.32, 4.52, 10.73], "La32": [4.39, 11.13, 0.07], "La33": [5.31, 8.69, 9.09], "La34": [7.63, 8.4, -0.26], "La35": [2.34, 10.86, 9.83], "La36": [3.26, 4.34, 1.38], "La37": [2.55, 2.91, 10.33], "La38": [10.35, 4.96, 11.78], "La39": [9.15, 2.81, 8.67], "La40": [10.96, 7.98, 6.26], "La41": [3.09, 4.8, 4.71], "O42": [13.92, 1.31, 9.85], "O43": [10.15, 9.86, 11.12], "O44": [9.17, 0.24, 3.35], "O45": [6.04, 0.47, 1.59], "O46": [4.36, 3.64, 6.36], "O47": [10.51, 0.54, 6.03], "O48": [3.73, 12.46, 11.12], "O49": [4.33, 10.98, 8.34], "O50": [10.27, 9.54, 8.03], "O51": [6.16, 9.41, 4.28], "O52": [8.11, 3.15, 3.94], "O53": [8.47, 6.53, 1.06], "O54": [0.95, 10.08, 7.94], "O55": [4.18, 5.83, 11.06], "O56": [6.79, -0.32, 10.95], "O57": [13.9, 3.67, 6.99], "O58": [7.2, 12.26, 7.51], "O59": [12.65, 0.38, 3.74], "O60": [8.55, 4.73, 9.9], "O61": [3.61, 8.85, 14.8], "O62": [3.19, 0.26, 2.1], "O63": [2.12, 6.99, 4.6], "O65": [13.17, 9.03, 11.55], "O66": [9.1, 6.6, 6.68], "O67": [1.13, 0.72, 5.77], "O68": [2.35, 3.11, 12.65], "O69": [7.5, 8.66, 9.99], "O70": [4.22, 6.28, 2.24], "O71": [4.99, 6.37, 5.61], "O72": [8.07, 3.4, 6.7], "O73": [8.8, 9.42, 1.56], "O74": [1.91, 4.92, 9.22], "O75": [10.07, 6.96, 10.55], "O76": [10.23, 0.63, 9.33], "O77": [-0.06, 12.15, -0.95], "O78": [4.51, 3.2, 9.33], "O79": [6.1, 6.23, 8.77], "O80": [9.3, 0.94, 0.29], "O81": [5.99, 6.46, -0.16], "O82": [5.11, 3.91, 3.49], "O83": [7.76, 6.1, 3.98], "O84": [11.14, 3.46, 0.39], "O86": [0.0, 7.07, 7.17], "O87": [5.18, 3.52, 0.42], "O88": [5.7, 9.33, 0.92], "O89": [1.46, 6.15, 0.82], "O90": [3.45, 9.66, 5.37], "O91": [11.03, 3.34, 3.77], "O92": [3.21, 9.35, -1.26], "O93": [6.48, 0.37, 4.57], "O94": [11.15, 3.47, 9.94], "O95": [3.21, 7.56, 8.49], "O96": [12.27, 6.13, 12.83], "O97": [12.5, -2.15, 5.86], "O98": [9.34, 8.96, 4.67], "O99": [2.28, 3.18, 3.18], "O100": [6.72, 9.26, 7.31], "O101": [11.0, 3.74, 6.83], "O102": [11.57, 9.16, 2.5], "O103": [11.2, 6.61, 4.35], "O104": [3.81, 0.59, 5.18], "Ag105": [12.43, 4.81, 1.08]}}, {"charge": "−1", "unpaired_electrons": 1, "carriers": "on or beside the defect", "formation_energy_in_r2scan_ev": 10.23, "correction_included_in_hse06_ev": 0.11, "bonds_of_the_added_Ag": "O at 2.02, O at 2.04, O at 2.11 Å", "atoms_with_most_spin": [{"atom": "Ag105", "spin": 0.41}, {"atom": "O68", "spin": 0.22, "from_the_added_atom_angstrom": 2.1, "bonds": "Ag at 2.11, La at 2.30, La at 2.35, La at 2.35 Å"}, {"atom": "O84", "spin": 0.19, "from_the_added_atom_angstrom": 2.0, "bonds": "Ag at 2.02, La at 2.39, La at 2.50, La at 2.71 Å"}, {"atom": "O89", "spin": 0.1, "from_the_added_atom_angstrom": 2.0, "bonds": "Ag at 2.04, La at 2.28, La at 2.37 Å"}], "other_minima": [{"uncorrected_energy_over_this_in_hse06_ev": 0.05, "unpaired_electrons": 1}], "unpaired_electrons_tried_in_either_method": [1], "starts": {"HSE06": 2, "r²SCAN": 36}, "largest_force_ev_per_angstrom": 0.036, "relaxed_positions_of_atoms_that_moved_over_0.15_angstrom": {"La2": [1.28, 1.25, 1.12], "La3": [11.58, 8.34, 10.01], "La4": [2.65, 1.95, 6.9], "La5": [9.66, 4.75, 5.17], "La6": [4.13, 8.06, 3.92], "La7": [2.03, 6.97, 10.8], "La8": [0.86, 7.67, 2.64], "La9": [4.88, 7.44, 12.79], "La10": [8.28, 6.79, 8.89], "La11": [1.95, 8.39, 6.75], "La12": [8.19, 1.29, 5.58], "La13": [11.67, 1.43, 11.18], "La14": [7.26, 7.9, 5.57], "La15": [6.32, 4.4, 5.23], "La16": [12.48, 4.78, 8.52], "La18": [6.95, 4.99, 1.87], "La19": [9.64, 7.61, 2.83], "La20": [12.21, 2.32, 5.44], "La21": [7.88, 1.46, 12.3], "La22": [9.56, 2.33, 2.26], "La23": [8.63, 10.6, 9.46], "La24": [4.65, 1.64, 3.33], "La26": [5.31, 10.96, 6.1], "La28": [10.57, 10.52, 0.6], "La29": [2.05, 11.13, 3.98], "La30": [7.09, 10.77, 2.69], "La31": [6.38, 4.43, 10.73], "La32": [4.28, 11.15, 0.13], "La33": [5.22, 8.72, 9.14], "La34": [7.54, 8.3, -0.14], "La35": [2.25, 10.91, 9.92], "La36": [3.35, 4.35, 1.18], "La37": [2.74, 2.83, 10.33], "La38": [10.4, 4.97, 11.57], "La39": [9.23, 2.79, 8.61], "La40": [10.85, 8.0, 6.36], "La41": [2.91, 4.77, 4.51], "O42": [13.9, 1.18, 9.98], "O43": [10.05, 9.79, 11.18], "O45": [5.91, 0.47, 1.63], "O46": [4.27, 3.64, 6.14], "O47": [10.42, 0.63, 6.16], "O48": [3.69, 12.52, 11.18], "O49": [4.29, 10.92, 8.44], "O50": [10.19, 9.42, 8.2], "O51": [6.03, 9.44, 4.31], "O52": [7.97, 3.27, 3.76], "O53": [8.72, 6.45, 1.05], "O54": [0.87, 10.01, 8.09], "O55": [4.07, 5.53, 11.45], "O56": [6.75, -0.35, 11.04], "O57": [13.74, 3.63, 6.75], "O58": [7.03, 12.33, 7.35], "O59": [12.54, 0.42, 3.85], "O60": [8.59, 4.71, 9.83], "O61": [3.47, 8.99, 14.96], "O62": [3.1, 0.26, 2.15], "O63": [2.07, 7.0, 4.79], "O65": [13.08, 9.04, 11.7], "O66": [8.97, 6.62, 6.69], "O67": [1.0, 0.72, 5.92], "O68": [2.34, 3.19, 12.56], "O69": [7.37, 8.64, 10.14], "O70": [3.33, 6.36, 2.31], "O71": [5.08, 6.41, 5.63], "O72": [7.99, 3.42, 6.61], "O73": [8.68, 9.4, 1.62], "O75": [9.77, 7.02, 10.62], "O76": [10.22, 0.57, 9.44], "O78": [4.76, 3.17, 9.34], "O79": [6.03, 6.2, 8.99], "O80": [9.27, 0.79, 0.37], "O81": [5.92, 6.36, 0.14], "O82": [5.04, 4.08, 3.31], "O83": [7.77, 6.16, 3.93], "O84": [11.02, 3.31, 0.47], "O85": [7.45, 2.27, 10.17], "O86": [-0.07, 7.08, 7.13], "O87": [5.29, 3.39, 0.38], "O88": [5.56, 9.3, 1.03], "O89": [0.74, 6.55, 0.66], "O90": [3.35, 9.65, 5.43], "O91": [10.95, 3.35, 3.81], "O92": [3.13, 9.27, -1.16], "O93": [6.34, 0.42, 4.57], "O94": [11.16, 3.38, 9.91], "O96": [12.47, 6.09, 10.82], "O97": [12.37, -2.1, 6.0], "O98": [9.22, 9.02, 4.76], "O99": [2.34, 3.06, 2.95], "O100": [6.52, 9.17, 7.32], "O101": [10.88, 3.8, 6.94], "O102": [11.44, 9.21, 2.63], "O103": [11.13, 6.63, 4.43], "O104": [3.67, 0.64, 5.23], "Ag105": [12.19, 4.74, 1.26]}}, {"charge": "−2", "unpaired_electrons": 0, "carriers": "on or beside the defect", "lowest_of_the_charges_tried_at_fermi_levels": "above 1.28 eV", "formation_energy_in_r2scan_ev": 10.9, "correction_included_in_hse06_ev": 0.35, "bonds_of_the_added_Ag": "O at 2.13, O at 2.13, O at 2.48 Å", "unpaired_electrons_tried_in_either_method": [0, 2], "starts": {"HSE06": 2, "r²SCAN": 25}, "largest_force_ev_per_angstrom": 0.016, "relaxed_positions_of_atoms_that_moved_over_0.15_angstrom": {"La1": [-0.6, 11.45, 6.79], "La2": [1.31, 1.06, 0.99], "La3": [11.52, 8.36, 9.96], "La4": [2.75, 1.92, 6.95], "La5": [9.71, 4.74, 5.18], "La6": [4.15, 8.13, 3.8], "La7": [1.97, 6.87, 10.64], "La8": [0.86, 7.68, 2.55], "La9": [4.79, 7.27, 12.69], "La10": [8.24, 6.75, 8.89], "La11": [1.95, 8.45, 6.68], "La12": [8.26, 1.3, 5.57], "La13": [11.7, 1.47, 11.17], "La14": [7.26, 7.87, 5.56], "La15": [6.38, 4.39, 5.24], "La16": [12.46, 4.83, 8.53], "La18": [6.91, 4.98, 1.85], "La19": [9.63, 7.6, 2.8], "La20": [12.44, 2.45, 5.36], "La21": [7.9, 1.39, 12.32], "La22": [9.63, 2.37, 2.21], "La23": [8.57, 10.61, 9.36], "La25": [5.65, 0.87, 9.46], "La26": [5.36, 10.95, 6.12], "La28": [10.52, 10.5, 0.53], "La29": [2.08, 11.17, 3.99], "La30": [7.18, 10.74, 2.74], "La31": [6.34, 4.34, 10.75], "La32": [4.3, 11.02, 0.2], "La33": [5.21, 8.73, 9.13], "La34": [7.48, 8.28, -0.17], "La35": [2.24, 10.87, 9.9], "La36": [3.32, 4.22, 1.28], "La37": [2.7, 3.04, 10.41], "La40": [10.84, 8.03, 6.31], "La41": [3.0, 4.86, 4.6], "O42": [13.98, 1.31, 10.0], "O43": [10.0, 9.79, 11.13], "O45": [5.97, 0.37, 1.67], "O46": [4.37, 3.64, 6.22], "O47": [10.4, 0.56, 6.15], "O48": [3.71, 12.23, 11.26], "O49": [4.28, 10.93, 8.4], "O50": [10.18, 9.47, 8.13], "O51": [6.06, 9.44, 4.32], "O52": [8.01, 3.22, 3.79], "O53": [8.65, 6.45, 1.04], "O54": [0.86, 10.06, 8.03], "O55": [4.09, 5.23, 11.44], "O56": [6.74, -0.42, 11.08], "O57": [13.87, 3.72, 6.94], "O58": [7.05, 12.3, 7.43], "O59": [12.59, 0.43, 3.85], "O60": [8.56, 4.68, 9.83], "O61": [3.44, 9.05, 14.93], "O62": [3.17, 0.28, 2.21], "O63": [2.1, 7.06, 4.73], "O65": [13.06, 9.01, 11.61], "O66": [8.98, 6.63, 6.68], "O67": [1.05, 0.78, 5.92], "O68": [2.51, 2.94, 12.66], "O69": [7.36, 8.63, 10.11], "O70": [3.42, 6.33, 2.31], "O71": [5.11, 6.41, 5.59], "O72": [8.05, 3.42, 6.63], "O73": [8.66, 9.38, 1.57], "O74": [2.21, 4.68, 8.88], "O75": [9.71, 7.01, 10.6], "O76": [10.2, 0.59, 9.43], "O77": [-0.13, 12.07, -0.87], "O78": [4.67, 3.08, 9.29], "O79": [5.99, 6.19, 9.02], "O80": [9.3, 0.79, 0.37], "O81": [5.91, 6.28, 0.06], "O82": [5.05, 4.01, 3.35], "O83": [7.78, 6.14, 3.92], "O84": [11.02, 3.34, 0.38], "O85": [7.43, 2.21, 10.2], "O86": [-0.08, 7.12, 7.07], "O87": [5.29, 3.3, 0.44], "O88": [5.47, 9.12, 1.1], "O89": [0.98, 6.66, 0.54], "O90": [3.39, 9.68, 5.39], "O91": [10.97, 3.34, 3.83], "O92": [3.15, 9.17, -1.18], "O93": [6.4, 0.4, 4.59], "O94": [11.15, 3.4, 9.88], "O95": [3.21, 7.5, 8.46], "O96": [12.33, 6.16, 10.76], "O97": [12.39, -2.07, 5.99], "O98": [9.2, 9.03, 4.69], "O99": [2.22, 3.18, 3.21], "O100": [6.58, 9.17, 7.32], "O101": [10.97, 3.81, 6.88], "O102": [11.42, 9.2, 2.57], "O103": [11.14, 6.65, 4.4], "O104": [3.74, 0.65, 5.27], "Ag105": [12.18, 4.86, 1.3]}}]}